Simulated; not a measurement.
{"formula": "LiGaAs2O7", "space_group": "C2", "property": "Bader charges", "method": {"name": "r²SCAN, with Bader's analysis of the density", "program": "our DFT code", "known_error": "In our tests on over 100 crystals, our DFT code's and VASP's mean charges of an element differed by 0.01 e in the median, and by about 0.3 e at most, in perchlorates, where our DFT code's match a calculation with all the electrons."}, "notes": ["A Bader charge is not an oxidation state: in a salt it's usually smaller, and in an alloy it also counts how the atoms share the space.", "Our own script averages the atoms' charges, and gives any maximum of the density on a bond between two like atoms of a non-metal or metalloid to those atoms.", "The remaining notes are on the crystal's structure and ground state.", "The gap in r²SCAN is typically 20 to 30% too narrow, by our tests."], "structure": {"cell": {"a": 6.654, "b": 8.191, "c": 4.703, "beta": 104.17}, "sites": [["Li", "2a", 0, 0, 0], ["Ga", "2a", 0, 0.3752, 0], ["As", "4c", 0.2151, 0.7152, 0.4065], ["O", "2b", 0, 0.8014, 0.5], ["O", "4c", 0.1067, 0.1946, 0.2736], ["O", "4c", 0.1631, 0.5308, 0.2633], ["O", "4c", 0.25, 0.3578, 0.8336]], "relaxed_in": "r²SCAN", "starting_structure": "a calculated one from the Materials Project"}, "values": {"mean_charges_e": {"Li": 0.92, "Ga": 2.12, "As": 2.89, "O": -1.26}, "mean_basin_volumes_Å3": {"Li": 3.4, "Ga": 6.8, "As": 7.3, "O": 14.2}}, "ground_state": {"method": "r²SCAN", "program": "our DFT code", "energy_above_hull_meV_per_atom": 0, "magnetic_order": "none"}, "run_times": {"this_property": ["Our DFT code, r²SCAN single point with Bader charges (11 atoms, 324 k-points): 23 s on 4 vCPUs (AMD EPYC)."]}}